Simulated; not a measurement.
{"formula": "Sc2ZrGaN", "space_group": "P4/mmm", "property": "Bader charges", "method": {"name": "r²SCAN, with Bader's analysis of the density", "program": "our DFT code", "known_error": "In our tests on over 100 crystals, our DFT code's and VASP's mean charges of an element differed by 0.01 e in the median, and by about 0.3 e at most, in perchlorates, where our DFT code's match a calculation with all the electrons."}, "notes": ["A Bader charge is not an oxidation state: in a salt it's usually smaller, and in an alloy it also counts how the atoms share the space.", "Our own script averages the atoms' charges, and gives any maximum of the density on a bond between two like atoms of a non-metal or metalloid to those atoms.", "Electrons between the atoms, as in an electride, count as an atom's unless the density has a maximum there."], "values": {"mean_charges_e": {"Sc": 1.45, "Zr": 1.27, "Ga": -2.09, "N": -2.09}, "mean_basin_volumes_Å3": {"Sc": 11.5, "Zr": 16.6, "Ga": 31.2, "N": 13.3}}, "structure": {"cell": {"a": 4.356, "c": 4.442}, "sites": [["Sc", "2e", 0, 0.5, 0.5], ["Zr", "1a", 0, 0, 0], ["Ga", "1c", 0.5, 0.5, 0], ["N", "1b", 0, 0, 0.5]], "relaxed_in": "r²SCAN", "starting_structure": "a calculated one from the Alexandria database"}, "ground_state": {"method": "r²SCAN", "program": "our DFT code", "energy_above_hull_meV_per_atom": 67, "magnetic_order": "none"}, "run_times": {"this_property": ["Our DFT code, r²SCAN single point with Bader charges (5 atoms, 1,008 k-points): 11 s on 4 vCPUs (AMD EPYC)."]}}